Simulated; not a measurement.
{"material": "amorphous Ho₀.₇Al₀.₃O₁.₅ on GaN", "family": "amorphous insulators on GaN and silicon carbide", "design": {"channel": "GaN", "host": "Ho", "guest": "Al", "share": 0.3, "nitrogen": 0}, "what": "one cell of amorphous Ho₀.₇Al₀.₃O₁.₅", "formula": "Al12Ho28O60", "method": "Quenched from the melt with the learned potential PET-MAD, which also gave the vibrations, and relaxed with its cell in r²SCAN (our DFT code). The gap with vibrations is from one snapshot, so its difference from the gap at rest is noisy. A gap is at Γ. It passes over one filled level for every 20 anions, and up to as many empty ones that are spread over fewer than ten atoms. The optical permittivity is from r²SCAN in VASP.", "check_against_measurements": {"summary": "Barriers for holes were compared with 18 photoemission values from three groups, mostly of simple oxides on GaN. A change of insulator within one group's values was 0.63 eV off, against 1.03 eV for predicting no change, but among the metal oxides alone it was hardly better than predicting no change. Barriers for electrons failed the same check (1.6 eV off, no better than no change), and oxynitrides, the interface's own dipole and the other properties are unchecked.", "properties": {"barrier for holes": {"bar": "missed, with an error in a change of 0.63 eV, where 0.5 was allowed and predicting no change gives 1.03", "least_change_taken_as_resolved": "0.65 eV"}}, "failed": {"barrier for electrons": "an error in a change of 1.63 eV, against a bar of 0.50 and 1.60 for predicting no change"}}, "known_limit": "Against 12 measured cases on GaN and SiC, ten of this method's conduction edges were within about 0.8 eV, as often high as low. MgO's was about 3 eV too low, and that of an oxide of Al and Ti 1.5 eV too high. So a change in the barrier for electrons between insulators was no better than predicting none. Where our DFT code holds a lanthanide's 4f shell in the core, it uses pslibrary's PAW files with an added f projector. That projector was set by agreement with VASP, so a repeat in VASP isn't wholly independent.", "caveats": ["The learned potential treated Ho as Y. DFT has Ho with its 4f shell in the core, so the edges leave out any 4f levels.", "By our own rule, a cell is partly crystallised if its cations' strongest Bragg peak is over half a perfect crystal's. Glassy ones have 0.15 to 0.4 of it, and some lie between.", "The hybrid's gaps of these glasses can miss those of real films by about 2 eV either way. Silica's is 9.9 eV against a measured 8.9 (Afanas'ev and Stesmans, 2000), and MgO's barriers on GaN are 2.3 eV for holes and 0.1 for electrons, against a measured 1.2 and 2.8 (Supardan and colleagues, 2019)."], "quench_ps": 13.8, "partly_crystallised": false, "density_g_cm3": 6.991, "optical_permittivity_zz": 3.44, "gap_ev": {"r2scan": 4.202, "hse06": 5.226, "dielectric_dependent_pbe0": 6.346, "dielectric_dependent_pbe0_with_vibrations": 6.165}, "cations": {"Al": {"anions_around": 4.0, "median_bond_angstrom": 1.759}, "Ho": {"anions_around": 6.393, "median_bond_angstrom": 2.279}}, "largest_force_left_ev_angstrom": 0.023, "structure_from_learned_potential": {"lattice_angstrom": [[11.238, 0.0, 0.0], [0.0, 11.238, 0.0], [0.0, 0.0, 11.238]], "sites_fractional": [["Ho", 0.2403, 0.2225, 0.0151], ["Ho", 0.429, 0.4699, 0.845], ["O", 0.9292, 0.0604, 0.9622], ["Al", 0.2144, 0.9917, 0.2341], ["Al", 0.6718, 0.3199, 0.2187], ["O", 0.3381, 0.3603, 0.6946], ["Ho", 0.4715, 0.2137, 0.6401], ["Al", 0.0085, 0.9641, 0.6158], ["O", 0.7546, 0.8866, 0.8916], ["O", 0.0086, 0.6282, 0.753], ["Ho", 0.2557, 0.01, 0.5064], ["O", 0.2111, 0.5134, 0.2636], ["Ho", 0.7839, 0.0659, 0.7986], ["Al", 0.8216, 0.8225, 0.0256], ["O", 0.9851, 0.5136, 0.1474], ["O", 0.2926, 0.0204, 0.1014], ["O", 0.0818, 0.1021, 0.5913], ["Ho", 0.988, 0.5384, 0.5759], ["O", 0.3244, 0.3272, 0.4189], ["O", 0.3249, 0.2995, 0.1736], ["Ho", 0.294, 0.4644, 0.5441], ["Ho", 0.4292, 0.1857, 0.3204], ["Ho", 0.7462, 0.3753, 0.7684], ["O", 0.6627, 0.0098, 0.3723], ["O", 0.1059, 0.3719, 0.5854], ["O", 0.2427, 0.8201, 0.9], ["O", 0.4093, 0.6009, 0.3591], ["O", 0.1824, 0.0866, 0.8822], ["Ho", 0.0567, 0.5375, 0.9189], ["O", 0.7588, 0.19, 0.2154], ["Ho", 0.3323, 0.9805, 0.8163], ["O", 0.8436, 0.4099, 0.6011], ["Al", 0.5145, 0.6568, 0.4602], ["O", 0.9159, 0.2197, 0.7456], ["Al", 0.4522, 0.7469, 0.6934], ["Ho", 0.6841, 0.397, 0.4822], ["Ho", 0.1746, 0.7329, 0.7119], ["Ho", 0.9274, 0.0915, 0.1585], ["O", 0.5919, 0.3666, 0.6428], ["Ho", 0.6463, 0.8553, 0.2641], ["O", 0.8219, 0.9085, 0.1556], ["O", 0.1682, 0.6445, 0.044], ["Ho", 0.5767, 0.8089, 0.9283], ["Ho", 0.8726, 0.7783, 0.756], ["Al", 0.7694, 0.118, 0.3589], ["Ho", 0.0821, 0.9225, 0.9619], ["O", 0.5672, 0.3261, 0.3341], ["O", 0.7689, 0.4401, 0.2264], ["O", 0.0732, 0.9563, 0.1745], ["O", 0.1231, 0.3434, 0.8938], ["O", 0.7125, 0.7075, 0.0435], ["O", 0.7969, 0.7827, 0.3613], ["O", 0.0811, 0.8796, 0.5019], ["O", 0.4861, 0.0017, 0.9361], ["O", 0.9154, 0.0597, 0.3561], ["O", 0.0835, 0.7193, 0.2758], ["O", 0.7631, 0.2177, 0.4748], ["Ho", 0.1722, 0.2419, 0.7234], ["Al", 0.7892, 0.6601, 0.4509], ["O", 0.4061, 0.2781, 0.9102], ["O", 0.8518, 0.9574, 0.6429], ["Ho", 0.2407, 0.7101, 0.381], ["O", 0.1728, 0.6243, 0.5436], ["O", 0.4405, 0.6236, 0.598], ["O", 0.2388, 0.5808, 0.8267], ["O", 0.8738, 0.444, 0.9183], ["Ho", 0.5608, 0.2062, 0.9908], ["Ho", 0.9511, 0.2577, 0.9343], ["O", 0.9509, 0.7707, 0.9572], ["O", 0.2783, 0.8927, 0.3372], ["O", 0.6517, 0.5867, 0.4455], ["O", 0.3096, 0.1088, 0.676], ["O", 0.5144, 0.1078, 0.1568], ["O", 0.5885, 0.3714, 0.0969], ["O", 0.6236, 0.4885, 0.8713], ["O", 0.0478, 0.8838, 0.7491], ["O", 0.9805, 0.3389, 0.3538], ["O", 0.5438, 0.807, 0.4368], ["Al", 0.914, 0.4604, 0.2786], ["Ho", 0.7279, 0.513, 0.0326], ["O", 0.6115, 0.0949, 0.7029], ["O", 0.3325, 0.85, 0.6538], ["O", 0.4352, 0.6996, 0.845], ["O", 0.0662, 0.2286, 0.1162], ["Ho", 0.9667, 0.8649, 0.3307], ["O", 0.5104, 0.8494, 0.1171], ["Ho", 0.1628, 0.3092, 0.2935], ["Al", 0.297, 0.6697, 0.9486], ["Ho", 0.9465, 0.2445, 0.5363], ["Al", 0.4446, 0.9861, 0.0896], ["O", 0.8405, 0.6826, 0.5943], ["O", 0.2246, 0.1173, 0.3321], ["O", 0.7333, 0.2274, 0.9071], ["O", 0.5819, 0.8288, 0.7108], ["Al", 0.1094, 0.6008, 0.1798], ["O", 0.391, 0.5603, 0.0271], ["O", 0.4515, 0.0829, 0.4888], ["Ho", 0.6047, 0.9581, 0.554], ["Ho", 0.4032, 0.4748, 0.2007], ["O", 0.898, 0.5598, 0.3982]]}, "structure_after_r2scan": {"lattice_angstrom": [[11.013, 0.38, -0.568], [0.38, 11.308, 0.086], [-0.568, 0.086, 11.3]], "sites_fractional": [["Ho", 0.2628, 0.1963, 0.0494], ["Ho", 0.4395, 0.4886, 0.8503], ["O", 0.9323, 0.0514, 0.9576], ["Al", 0.2118, 0.9817, 0.2332], ["Al", 0.6764, 0.3377, 0.2209], ["O", 0.364, 0.3861, 0.6933], ["Ho", 0.474, 0.2173, 0.625], ["Al", 0.0036, 0.9477, 0.6086], ["O", 0.7438, 0.8829, 0.8761], ["O", 0.0132, 0.6248, 0.784], ["Ho", 0.2546, 0.0754, 0.4873], ["O", 0.2327, 0.4903, 0.3362], ["Ho", 0.7836, 0.0645, 0.797], ["Al", 0.8175, 0.8198, 0.0153], ["O", 0.0203, 0.4952, 0.19], ["O", 0.2722, 0.976, 0.0934], ["O", 0.0772, 0.0783, 0.5816], ["Ho", 0.9807, 0.5418, 0.6096], ["O", 0.3034, 0.2689, 0.4511], ["O", 0.3293, 0.3169, 0.1828], ["Ho", 0.2559, 0.4434, 0.5302], ["Ho", 0.4495, 0.179, 0.3128], ["Ho", 0.7477, 0.3635, 0.7689], ["O", 0.6395, 0.0487, 0.3542], ["O", 0.1081, 0.3686, 0.6272], ["O", 0.2457, 0.7946, 0.9304], ["O", 0.427, 0.638, 0.2854], ["O", 0.1673, 0.1127, 0.8846], ["Ho", 0.0634, 0.5244, 0.9562], ["O", 0.7352, 0.1932, 0.195], ["Ho", 0.2673, 0.9839, 0.7794], ["O", 0.843, 0.4144, 0.6142], ["Al", 0.5077, 0.6865, 0.4093], ["O", 0.8972, 0.211, 0.7437], ["Al", 0.4346, 0.7564, 0.6515], ["Ho", 0.6843, 0.4117, 0.481], ["Ho", 0.1905, 0.7076, 0.7514], ["Ho", 0.9131, 0.0903, 0.1447], ["O", 0.5999, 0.3567, 0.6243], ["Ho", 0.643, 0.8836, 0.2499], ["O", 0.8107, 0.91, 0.1406], ["O", 0.2109, 0.5942, 0.1013], ["Ho", 0.5625, 0.7971, 0.8952], ["Ho", 0.8812, 0.7835, 0.7623], ["Al", 0.7676, 0.1287, 0.3466], ["Ho", 0.0895, 0.9168, 0.9808], ["O", 0.5613, 0.345, 0.3195], ["O", 0.7834, 0.4421, 0.2292], ["O", 0.0635, 0.9511, 0.1746], ["O", 0.1406, 0.3465, 0.9308], ["O", 0.7259, 0.6964, 0.0106], ["O", 0.7918, 0.7849, 0.3504], ["O", 0.0414, 0.8461, 0.5008], ["O", 0.4332, 0.9677, 0.8976], ["O", 0.9046, 0.0481, 0.3356], ["O", 0.1008, 0.7172, 0.2968], ["O", 0.7832, 0.2424, 0.4451], ["Ho", 0.2323, 0.2837, 0.7757], ["Al", 0.7856, 0.6709, 0.4516], ["O", 0.3938, 0.282, 0.9202], ["O", 0.8464, 0.952, 0.642], ["Ho", 0.2167, 0.7515, 0.4578], ["O", 0.1641, 0.6104, 0.5833], ["O", 0.4107, 0.6716, 0.5243], ["O", 0.2417, 0.5606, 0.8778], ["O", 0.8881, 0.4249, 0.9315], ["Ho", 0.5664, 0.2154, 0.0046], ["Ho", 0.9873, 0.2366, 0.9231], ["O", 0.9623, 0.7759, 0.9714], ["O", 0.247, 0.9173, 0.3731], ["O", 0.6478, 0.6007, 0.4407], ["O", 0.3129, 0.1313, 0.6802], ["O", 0.465, 0.1009, 0.1204], ["O", 0.5897, 0.3846, 0.0881], ["O", 0.6337, 0.4876, 0.8613], ["O", 0.065, 0.8814, 0.7555], ["O", 0.0073, 0.3379, 0.3841], ["O", 0.5523, 0.8318, 0.4046], ["Al", 0.9272, 0.4607, 0.3058], ["Ho", 0.7372, 0.5082, 0.0263], ["O", 0.6194, 0.093, 0.6823], ["O", 0.2906, 0.8455, 0.6396], ["O", 0.4233, 0.6782, 0.7846], ["O", 0.0623, 0.2128, 0.1178], ["Ho", 0.9594, 0.8574, 0.3152], ["O", 0.5307, 0.8494, 0.0876], ["Ho", 0.1613, 0.3109, 0.2788], ["Al", 0.2973, 0.6558, 0.9955], ["Ho", 0.958, 0.2493, 0.5607], ["Al", 0.4226, 0.9639, 0.0516], ["O", 0.8339, 0.6914, 0.6018], ["O", 0.2508, 0.1235, 0.281], ["O", 0.7147, 0.2174, 0.8994], ["O", 0.5616, 0.8352, 0.6847], ["Al", 0.1421, 0.5859, 0.2345], ["O", 0.4436, 0.5884, 0.0241], ["O", 0.4544, 0.08, 0.4858], ["Ho", 0.6166, 0.9569, 0.5463], ["Ho", 0.4201, 0.4858, 0.1885], ["O", 0.9002, 0.5617, 0.4177]]}, "run_times": ["r²SCAN and HSE06 on the channel's crystal in our DFT code (4 atoms): 11 s on 16 vCPUs (Intel Xeon).", "melt, quench and vibrations of the glass with PET-MAD, 6 runs (100 atoms): 816 to 1,020 s each on 4 vCPUs (Intel Xeon).", "r²SCAN relaxation of the glass in our DFT code, 6 runs (100 atoms): 86 to 405 s each on 16 vCPUs (AMD EPYC).", "levels of the glass in our DFT code, once with HSE06 and twice with dielectric-dependent PBE0, 6 runs (100 atoms): 172 to 600 s each on 16 vCPUs (AMD EPYC, Intel Xeon).", "melt and quench of the insulator on the channel with PET-MAD, 10 runs (287 atoms): 659 to 1,986 s each on 16 vCPUs (AMD EPYC, Intel Xeon).", "r²SCAN relaxation of the stack in our DFT code, 10 runs (377 atoms): 459 to 1,254 s each on 16 vCPUs (AMD EPYC, Intel Xeon)."]}